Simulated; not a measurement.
{"formula": "EuGe2", "space_group": "Cmmm", "property": "electric field gradients and quadrupole couplings", "method": {"name": "r²SCAN", "program": "dft", "known_error": "In our tests on 74 crystals, none a known magnet or with a U, 83 quadrupole couplings lay typically 10% from the measured ones, but small ones can be far off, and in four salts with nearly degenerate d orbitals Fe's Mössbauer splittings were mostly 1.6 to 3 times too large."}, "notes": ["The gradients are for atoms at rest. Vzz is the tensor's principal value of largest size. A coupling is the size of eQVzz/h, for the isotope's tabulated quadrupole moment Q (Stone, IAEA, INDC(NDS)-0833, 2021).", "Spin–orbit coupling is left out, which can move the gradients at and beside Eu. In our tests it moved some heavy elements' by next to nothing, and Bi's in Bi₂Se₃ by over half.", "We haven't compared a gradient at Eu with measurement, so the known error doesn't cover it.", "The gradients are those of the magnetic state, whose order, uneven filling of the orbitals or slight distortion can give a site a gradient or an asymmetry that the structure's symmetry forbids. Where it makes a site's atoms differ, the largest is given. An NQR line leaves out the hyperfine field of that order, which would split it.", "The remaining notes are on the crystal's structure and ground state.", "r²SCAN puts Eu's filled 4f levels too high, which narrows the gap of a compound of divalent Eu or closes it, and its volume can be 5% too small.", "r²SCAN can choose the wrong magnetic order in a metal."], "caution": "Some of these results are doubtful; see the notes after them.", "structure": {"cell": {"a": 4.565, "b": 7.216, "c": 4.297}, "sites": [["Eu", "2a", 0, 0, 0], ["Ge", "4j", 0, 0.3275, 0.5]], "relaxed_in": "r²SCAN", "starting_structure": "a calculated one from the Materials Project"}, "values": {"sites": {"Eu": {"Vzz_1e21_V_per_m2": -4.81, "asymmetry": 0.75, "Vzz_axis": "along b", "isotope": "151Eu", "quadrupole_coupling_size_MHz": 105, "highest_NQR_line_MHz": 29.0}, "Ge": {"Vzz_1e21_V_per_m2": -8.23, "asymmetry": 0.67, "isotope": "73Ge", "quadrupole_coupling_size_MHz": 39.0, "highest_NQR_line_MHz": 6.25}}}, "ground_state": {"method": "r²SCAN", "program": "dft", "energy_above_hull_meV_per_atom": 54, "magnetic_order": "antiferromagnetic"}, "notes_on_the_results": {"notes": ["At Ge, a coarser mesh of k-points may change the gradient by up to a quarter, or by 0.04 × 10²¹ V/m² where it is small.", "The remaining notes are on the crystal's structure and ground state.", "The crystal's relaxation began in space group P-3m1 with 3 atoms in the primitive cell, and didn't keep that symmetry.", "The crystal lies 54 meV per atom above another structure of this formula, one from the Materials Project in space group P-3m1."]}, "run_times": {"this_property": ["r²SCAN single point with electric field gradients, 2 runs (6 atoms, spin-polarised): 29 s (1,320 k-points) and 39 s (2,704 k-points) on 16 vCPUs (AMD EPYC)."]}}